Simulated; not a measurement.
{"formula": "Cr2MoO8", "space_group": "Cmm2", "property": "one free layer's structure and bands, and the energy to peel it off the crystal", "method": {"name": "r²SCAN+U+rVV10 (U = 1 eV on Cr and 2.7 eV on Mo)", "program": "dft", "known_error": "Layers with moments or a Hubbard U are all but untested against measurement, and in our tests of r²SCAN+rVV10 on others its exfoliation energies lay within the wide scatter of measurements for three crystals and 35% under the one measurement for a fourth, the gaps of 11 monolayers were on average a fifth narrower than tunnelling spectra give on a substrate (which itself narrows them), and the ionisation energies of three dichalcogenides were within 0.15 eV of the usual values on a substrate, so that with the narrow gaps their affinities came out 0.4 to 0.6 eV too large, while wide-gap BN's ionisation energy was 1.5 eV too small."}, "notes": ["Energies are for each Å² that the layer has in the crystal.", "A layer's two faces differ, and the crystal's layers all point one way, so the free layer's energy includes that of the field across it, which the crystal lacks.", "The gap is called direct or indirect in the zone of the layer's magnetic cell.", "Here k is in the reciprocal vectors of the layer's cell.", "The layer is polar, so its ionisation energies and affinities are for its lower face and then its upper one, by the heights in its structure.", "The layer's gap and levels depend on the Hubbard U, and on the program: in our tests on three such layers, two programs' gaps differed by 0.03 to 0.5 eV.", "The layer's values leave out spin–orbit coupling.", "The free layer keeps the order of spins that it has within the crystal, and no other was tried.", "The layer was relaxed with about 14 Å of vacuum between its images, keeping its symmetry, and wasn't tested for distortions or unstable vibrations. Its cell is converged to about 0.3% by its stress, with any steps made between relaxations in fixed cells.", "The space group and the ground state are the bulk crystal's, as are the sizes of the errors in the later notes, though their warnings about the method hold for the layer too.", "The remaining notes are on the crystal's structure and ground state.", "In our tests on oxides, the gap in r²SCAN with a U missed measured ones by 0.5 eV on average, and was about as often too wide as too narrow.", "r²SCAN+U+rVV10 can choose the wrong magnetic order, or give one to a crystal that really has none."], "caution": "Some of these results are doubtful; see the notes after them.", "values": {"exfoliation_energy_meV_per_Å2": 18.7, "exfoliation_energy_meV_per_atom": 57, "exfoliation_energy_without_relaxing_the_layer_meV_per_Å2": 26.6, "layer_band_gap_eV": 1.65, "layer_gap_is_direct": true, "layer_valence_top_at": "a point near k = (0.31, 0.5)", "layer_conduction_bottom_at": "a point near k = (0.31, 0.5)", "layer_ionisation_energy_eV": [7.84, 6.81], "layer_electron_affinity_eV": [6.19, 5.16], "layer_step_in_vacuum_level_eV": 1.02, "layer_magnetic_order": "antiferromagnetic", "layer_thickness_between_outermost_nuclei_Å": 2.72, "layer_strain_when_freed_percent": {"least": -2.8, "greatest": -0.7}, "layer_spacing_in_the_crystal_Å": 4.25, "shortest_contact_between_layers_Å": 2.56}, "structure": {"free_layer": {"layer_group_in_its_standard_setting": "cmm2", "cell": {"a": 3.612, "b": 18.065, "gamma": 90.0}, "columns": ["element", "x", "y", "height_Å", "moment_within_its_sphere_μB"], "atoms": [["Cr", 0.0, 0.1874, 0.155, -0.77], ["Cr", 0.0, 0.8126, 0.155, 0.77], ["Cr", 0.5, 0.3126, 0.155, -0.77], ["Cr", 0.5, 0.6874, 0.155, 0.77], ["Mo", 0.0, 0.0, 0.762, 0.0], ["Mo", 0.5, 0.5, 0.762, 0.0], ["O", 0.0, 0.1716, -1.358, 0.14], ["O", 0.0, 0.8284, -1.358, -0.14], ["O", 0.5, 0.3284, -1.358, 0.14], ["O", 0.5, 0.6716, -1.358, -0.14], ["O", 0.0, 0.0, -0.899, 0.0], ["O", 0.5, 0.5, -0.899, 0.0], ["O", 0.0, 0.2905, 0.535, 0.01], ["O", 0.0, 0.7095, 0.535, -0.01], ["O", 0.5, 0.2095, 0.535, 0.01], ["O", 0.5, 0.7905, 0.535, -0.01], ["O", 0.0, 0.1045, 1.077, -0.01], ["O", 0.0, 0.8955, 1.077, 0.01], ["O", 0.5, 0.3955, 1.077, -0.01], ["O", 0.5, 0.6045, 1.077, 0.01], ["O", 0.0, 0.5, 1.358, 0.0], ["O", 0.5, 0.0, 1.358, 0.0]], "relaxed_in": "r²SCAN+U+rVV10 (U = 1 eV on Cr and 2.7 eV on Mo)"}, "bulk_crystal": {"cell": {"a": 3.636, "b": 18.58, "c": 4.253}, "sites": [["Cr", "4e", 0, 0.1899, 0], ["Mo", "2a", 0, 0, 0.0661], ["O", "2a", 0, 0, 0.6685], ["O", "2b", 0, 0.5, 0.1741], ["O", "4e", 0, 0.101, 0.137], ["O", "4e", 0, 0.1872, 0.6364], ["O", "4e", 0, 0.2908, 0.0957]], "relaxed_in": "r²SCAN+U+rVV10 (U = 1 eV on Cr and 2.7 eV on Mo)", "starting_structure": "a calculated one from the Alexandria database"}}, "ground_state": {"method": "r²SCAN+U+rVV10", "program": "dft", "energy_above_hull_meV_per_atom": 122, "magnetic_order": "antiferromagnetic"}, "notes_on_the_results": {"notes": ["Where the edges lie is less sure than the gap, since other valleys may come close.", "The layer's gap in HSE06 isn't given, since that is set up only for a layer with a gap of its own whose two faces' vacuum levels differ by under 0.5 eV.", "The cell given is the layer's magnetic one, with 2 times the area of its chemical cell.", "Its electrons with a Hubbard U keep the orbitals that they fill in the crystal.", "The shortest contact between the crystal's layers is Mo–O, which may be partly a chemical bond, unlike those in the van der Waals crystals of our tests.", "The remaining notes are on the crystal's structure and ground state.", "Another structure of this formula, one from Alexandria in space group Cm, lies 25 meV per atom below the crystal."]}, "run_times": {"this_property": ["r²SCAN+U+rVV10 single point, 12 runs (22 atoms, spin-polarised): from 17 s (98 k-points) to 42 s (14 k-points, cell with vacuum) on 16 vCPUs (Intel Xeon), summing to 5.9 min.", "r²SCAN+U+rVV10 relaxation in a fixed cell, 5 runs (22 atoms, 14 k-points, spin-polarised, cell with vacuum): from 37 s (7 steps) to 67 s (6 steps) on 16 vCPUs (Intel Xeon), summing to 4.3 min.", "r²SCAN+U+rVV10 single point with band energies, 2 runs (22 atoms, 14 k-points, spin-polarised, cell with vacuum): 67 s (bands at 19 k-points) and 80 s (bands at 30 k-points) on 16 vCPUs (Intel Xeon).", "Together these used 3.4 vCPU-hours."]}}